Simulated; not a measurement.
{"formula": "YNi3", "space_group": "R-3m", "property": "orbital make-up of the electronic states", "method": {"name": "r²SCAN, with Löwdin's projections of the states", "program": "our DFT code", "known_error": "In our tests on 61 crystals, our DFT code and VASP agreed within 0.05 eV on a centre and 1 point on a share nine times in ten, but another choice of orbitals often changes a share by 10 to 60% of itself, and typically moves a centre by 0.1 eV, or by 0.3 for an early metal's d and 0.7 for a metal's p."}, "notes": ["Our DFT code projects the states on free atoms' orbitals, made orthogonal by Löwdin's method, and our own script averages over energy, so counts and shares are approximate.", "A shell's centre is the mean energy of the middle 80% of its filled states, over all its element's atoms, and its marks are the means around their 10% and 90% points. Its count includes its share of the bonds, so a formally empty shell has one too.", "Energies are from the Fermi level, and states are counted down to −12 eV, or −17 for Y 4d. A shell may have gaps between its marks, so its centre is a mean and needn't be a level. Weight in a distant band can pull a mark far out, and the centre too.", "Densities of states are of both spins, and are converged to about 5%, except beside narrow peaks and in dips. Those at the Fermi level are averaged over about 0.1 eV, so beside a steep edge they take in its tail.", "The rest of the states lies in shells that aren't named, such as most elements' outer s, or in no orbital, as between the atoms. Most metals' empty p shells aren't projected on, so their neighbours' counts and shares take in part of that weight.", "The d shell of Y is wide enough to take in part of the neighbours' states, so its weight in the filled states and at the Fermi level can be too high."], "caution": "The crystal's structure or ground state is in some doubt; see the notes after the results.", "values": {"filled_shells": {"Y 4d": {"electrons_per_atom": 2.3, "centre_eV": -2.67, "lower_mark_eV": -4.8, "upper_mark_eV": -0.7}, "Ni 3d": {"electrons_per_atom": 8.8, "centre_eV": -1.98, "lower_mark_eV": -3.4, "upper_mark_eV": -0.7}}, "states_at_the_fermi_level_per_eV_per_atom": 0.72, "mean_states_per_eV_per_atom_in_ranges_from_the_fermi_level": {"−1.5 to 0 eV": 1.78, "−0.3 to 0 eV": 0.74, "0 to 0.3 eV": 0.82, "0 to 1.5 eV": 0.64}, "shares_at_the_fermi_level_percent": {"Ni 3d": 69, "Y 4d": 15, "the rest": 17}, "states_at_the_fermi_level_per_eV_per_atom_of_its_element": {"Y 4d": 0.42, "Ni 3d": 0.66}}, "structure": {"cell": {"a": 4.931, "c": 24.136}, "sites": [["Y", "3a", 0, 0, 0], ["Y", "6c", 0, 0, 0.1387], ["Ni", "3b", 0, 0, 0.5], ["Ni", "6c", 0, 0, 0.3332], ["Ni", "18h", 0.1662, 0.8338, 0.2522]], "relaxed_in": "r²SCAN", "starting_structure": "a measured one from the Crystallography Open Database"}, "ground_state": {"method": "r²SCAN", "program": "our DFT code", "energy_above_hull_meV_per_atom": 0, "magnetic_order": "ferromagnetic"}, "notes_on_the_results": {"notes": ["Within 1.5 eV of the Fermi level the density of states, per eV and atom and averaged over about 0.1 eV, is highest (2.99) at −1.10 eV. Within 1.5 eV of the Fermi level it is lowest (0.43) at +0.45 eV.", "The remaining notes are on the crystal's structure and ground state.", "DFT often gives a metal weak moments that the real one lacks, so this one's may not be real."]}, "run_times": {"this_property": ["Our DFT code, r²SCAN single point with density of states (12 atoms, 9×9×9 k-mesh, 16×16×16 k-mesh for the density of states, spin-polarised): 91 s on 16 vCPUs (AMD EPYC)."]}}